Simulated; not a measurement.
{"formula": "Hg3Tl2S2", "space_group": "Cmmm", "property": "effective masses", "method": {"name": "r²SCAN+rVV10 without spin–orbit coupling or phonons, as the bare bands' conductivity masses, averaged over each edge's carriers at 300 K", "program": "The DFT code and BoltzTraP2 26.3.1", "known_error": "In our tests against HSE06 with spin–orbit coupling, r²SCAN's mean masses were 8% off for the electrons of 12 semiconductors and 13% off for the holes of nine, which were mostly too light."}, "notes": ["A carrier's mass is the harmonic mean over directions.", "The distance to the next band is the least at one k-point, among the states within 0.1 eV of the edge.", "Spin–orbit coupling on its heavy atoms can change the masses markedly.", "Coordinates of k are in the reciprocal axes of the conventional cell."], "caution": "The crystal's structure or ground state is in some doubt; see the notes after the results.", "values": {"electron_mass_mₑ": 0.39, "electron_masses_by_direction_mₑ": {"along c": 0.21, "along a": 0.4, "along b": 2.1}, "electron_density_of_states_mass_mₑ": 1.2, "effective_density_of_conduction_states_at_300_K_per_cm3": 3.2e+19, "conduction_bottom_at": "near k = (0.29, 0.03, 0.5)", "distance_to_the_next_conduction_band_eV": 0.68, "hole_mass_mₑ": 0.44, "hole_masses_by_direction_mₑ": {"along b": 0.33, "along c": 0.49, "along a": 0.57}, "hole_density_of_states_mass_mₑ": 1.3, "effective_density_of_valence_states_at_300_K_per_cm3": 3.7e+19, "valence_top_at": "near k = (0.12, 0, 0.2)", "distance_to_the_next_valence_band_eV": 0.97}, "structure": {"cell": {"a": 3.916, "b": 28.107, "c": 3.834}, "sites": [["Hg", "2a", 0, 0, 0], ["Hg", "4i", 0, 0.2066, 0], ["Tl", "4j", 0, 0.3732, 0.5], ["S", "4i", 0, 0.0823, 0]], "relaxed_in": "r²SCAN+rVV10", "starting_structure": "a calculated one from the Alexandria database"}, "ground_state": {"method": "r²SCAN+rVV10", "program": "dft", "energy_above_hull_meV_per_atom": 96, "magnetic_order": "none"}, "notes_on_the_results": {"notes": ["The remaining notes are on the crystal's structure and ground state.", "In r²SCAN+rVV10, a gap as narrow as this crystal's is often half the real one, or less."]}, "run_times": {"this_property": ["r²SCAN+rVV10 single point with band energies, 2 runs (7 atoms, 112 k-points): 11 s (bands at 2 k-points) and 17 s (bands at 61 k-points) on 4 vCPUs (Intel Xeon).", "r²SCAN+rVV10 single point with band energies, 5 runs (7 atoms, 112 k-points): from 7 s (bands at 320 k-points) to 18 s (bands at 273 k-points) on 16 vCPUs, summing to 71 s.", "BoltzTraP2, band interpolation and Boltzmann transport (7 atoms, 3 bands, 792 irreducible k-points): 28 s on 4 vCPUs (AMD EPYC).", "Together these used 23 vCPU-minutes."]}}